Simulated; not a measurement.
{"formula": "BaPdAs", "space_group": "P6_3/mmc", "property": "relaxed structure and formation energy", "method": {"name": "r²SCAN+rVV10", "program": "dft"}, "notes": ["A learned potential took the relaxation's first steps, and DFT finished it. No distortion of lower symmetry was looked for, except any that an order of spins or orbitals brings, so the crystal may be unstable against one.", "The hull is built from a list of measured and predicted phases of these elements, in the same method. Most of those were relaxed by a learned potential and then loosely by DFT, which in a few left the potential's cell as it was.", "In our tests the cohesive energies of 22 transition metals missed by 0.4 eV per atom on average, and a compound carries its elements' errors in proportion.", "The states at the Fermi level are averaged over about 0.1 eV.", "The formation energy is relative to bcc Ba, fcc Pd (ferromagnetic in r²SCAN+rVV10, unlike the real metal; the moments lower that metal by about 10 meV per Pd atom) and grey As."], "caution": "Some of these results are doubtful; see the notes after them.", "values": {"formation_energy_eV_per_atom": -1.07, "energy_above_hull_meV_per_atom": 0, "cohesive_energy_eV_per_atom": 4.31, "band_gap_eV": 0.0, "states_at_fermi_level_per_eV_per_atom": 0.61, "unenhanced_sommerfeld_coefficient_mJ_per_K2_per_mol_of_atoms": 1.45, "density_g_per_cm3": 6.85, "volume_Å3_per_atom": 25.77, "magnetic_order": "none", "dimensions_of_bonding": 3, "is_polar": false, "nearest_neighbours_Å": {"Pd–As": 2.51, "Ba–Pd": 3.45}, "neighbours": {"Ba": "6 Pd at 3.45 Å and 6 As at 3.45 Å [BaAs₆ octahedron, angles 78 to 102°]", "Pd": "3 As at 2.51 Å and 6 Ba at 3.45 Å [PdAs₃ trigonal plane]", "As": "3 Pd at 2.51 Å and 6 Ba at 3.45 Å [AsPd₃Ba₆ tricapped trigonal prism]"}, "lowest_mixture_of_other_formulas": [{"formula": "Ba4Pd5As5", "space_group": "Cmcm", "share_of_atoms": 0.424, "formation_energy_eV_per_atom": -1.003, "structure_is_by_analogy": true}, {"formula": "BaPd3As", "space_group": "I4_1md", "share_of_atoms": 0.303, "formation_energy_eV_per_atom": -0.761, "structure_is_by_analogy": true}, {"formula": "Ba5As4", "space_group": "Cmce", "share_of_atoms": 0.273, "formation_energy_eV_per_atom": -1.375, "structure_is_by_analogy": true}], "energy_above_that_mixture_meV_per_atom": -39}, "structure": {"cell": {"a": 4.343, "c": 9.465}, "sites": [["Ba", "2a", 0, 0, 0], ["Pd", "2c", "1/3", "2/3", 0.25], ["As", "2d", "1/3", "2/3", 0.75]], "relaxed_in": "r²SCAN+rVV10", "before_relaxation": {"source": "a calculated one from the Alexandria database", "space_group": "P6_3/mmc", "cell": {"a": 4.398, "c": 9.615}, "sites": [["Ba", "2a", 0, 0, 0], ["Pd", "2c", "1/3", "2/3", 0.25], ["As", "2d", "1/3", "2/3", 0.75]]}}, "notes_on_the_results": {"notes": ["Through its 6 As, Ba shares faces with 2 Ba, edges with 6 Ba and 6 Pd, and corners with 12 Ba (Ba–As–Ba 137°) and 6 Pd. Through its 3 As, Pd shares edges with 6 Ba, and corners with 6 Ba and 6 Pd (Pd–As–Pd 120°).", "Another structure of this formula, one from the Materials Project in space group P-6m2, lies 2 meV per atom above the crystal, which counts as a tie, and has nearly the same volume.", "The relaxed crystal is itself among the listed phases, one built by analogy with a form of SrPdAs.", "No lower state came from starting with parallel spins."], "on_the_method": {"known_error": "On compounds with a large volume per atom in our tests, it missed measured formation enthalpies by 0.06 eV per atom and volumes by 1.7% on average. Its competing phases and elements may have used any of our builds. Put on one zero, their energies agreed within 0.13 meV per atom in nine of ten, but about one magnetic run in fifty ended in another state."}}, "run_times": {"relaxation_and_ground_state": ["The learned potential PET-MAD, first guess at the structure, which DFT may not use (6 atoms): 10 s on 4 vCPUs (AMD EPYC).", "r²SCAN+rVV10 single point, 5 runs (6 atoms): from 7 s (256 k-points, light settings) to 14 s (864 k-points) on 4 vCPUs (AMD EPYC), summing to 52 s.", "r²SCAN+rVV10 relaxation (6 atoms, 324 k-points, 4 steps): 16 s on 4 vCPUs (AMD EPYC).", "r²SCAN+rVV10 relaxation (6 atoms, 864 k-points, 3 steps): 10 s on 16 vCPUs (AMD EPYC).", "r²SCAN+rVV10 single point with band energies (6 atoms, 405 k-points, bands at 128 k-points): 18 s on 4 vCPUs (AMD EPYC).", "Together these used 9.1 vCPU-minutes."]}}